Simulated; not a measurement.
{"formula": "K5CdF8", "space_group": "I-4", "property": "Bader charges", "method": {"name": "r²SCAN, with Bader's analysis of the density", "program": "our DFT code", "known_error": "In our tests on over 100 crystals, our DFT code's and VASP's mean charges of an element differed by 0.01 e in the median, and by about 0.3 e at most, in perchlorates, where our DFT code's match a calculation with all the electrons."}, "notes": ["Sites are numbered by element in the order of the structure's list, and are given only where an element's atoms differ by 0.05 e or more.", "A Bader charge is not an oxidation state: in a salt it's usually smaller, and in an alloy it also counts how the atoms share the space.", "Our own script averages the atoms' charges, and gives any maximum of the density on a bond between two like atoms of a non-metal or metalloid to those atoms.", "Electrons between the atoms, as in an electride, count as an atom's unless the density has a maximum there.", "The remaining notes are on the crystal's structure and ground state.", "r²SCAN can give a metal moments that are too large, or that the real one lacks, and can choose the wrong order."], "caution": "The crystal's structure or ground state is in some doubt; see the notes after the results.", "values": {"mean_charges_e": {"K": 0.88, "Cd": 1.5, "F": -0.74}, "charges_of_unlike_sites_e": {"F1": -0.68, "F2": -0.8}, "mean_basin_volumes_Å3": {"K": 17.9, "Cd": 13.8, "F": 14.9}}, "structure": {"cell": {"a": 7.589, "c": 7.732}, "sites": [["K", "2a", 0, 0, 0], ["K", "8g", 0.1173, 0.2413, 0.6339], ["Cd", "2c", 0, 0.5, 0.25], ["F", "8g", 0.0618, 0.3468, 0.9731], ["F", "8g", 0.0771, 0.2108, 0.2961]], "relaxed_in": "r²SCAN", "starting_structure": "a calculated one from the Alexandria database"}, "ground_state": {"method": "r²SCAN", "program": "our DFT code", "energy_above_hull_meV_per_atom": 43, "magnetic_order": "ferromagnetic", "kind_of_order_is_decided_in_this_method": false}, "notes_on_the_results": {"notes": ["The remaining notes are on the crystal's structure and ground state.", "The magnetic order is undecided, since the lowest states are too close to rank with confidence.", "The ground state's Fermi level lies less than 0.1 eV below a gap of about 5.9 eV, with 1 hole between them for every 14 atoms. The crystal's carriers and moments are those of holes in its anions' p bands. A functional without exact exchange spreads such holes too far, and so can a hybrid on the same symmetric structure. A real crystal would probably trap them, on single anions or in bonds between two, and not be a magnetic metal."]}, "run_times": {"this_property": ["Our DFT code, r²SCAN single point with Bader charges (14 atoms, 500 k-points, spin-polarised): 46 s on 16 vCPUs (Intel Xeon)."]}}